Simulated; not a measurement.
{"formula": "SrTiF6·2H2O", "space_group": "P2_1/c", "property": "lattice thermal conductivity", "of": {"temperature_K": 600}, "method": {"name": "the phonons' Boltzmann equation with three-phonon, four-phonon and isotope scattering, and wave-like tunnelling between branches, on forces from r²SCAN", "program": "The DFT code, phono3py 4.13 and FourPhonon 1.3, with our own scripts for the force constants", "known_error": "In our tests near 300 K, some in PBEsol, crystals that were too anharmonic for this method or had imaginary modes came out at 0.3 to 4 times the measured value."}, "notes": ["The crystal is taken as perfectly ordered, and any mixing of its elements on one kind of site, as in a solid solution, would usually lower the conductivity, and greatly if their masses differ widely.", "An element's sites are numbered in the order in which the structure lists them.", "Wavevectors q are in the reciprocal axes of the conventional cell.", "The remaining notes are on the crystal's structure and ground state.", "In a wide-gap oxide of Ti, V, Nb, Ta, Mo or W, the gap in r²SCAN is typically 0 to 15% below the measured edge of absorption, by our tests."], "caution": "Some of these results are doubtful; see the notes after them.", "structure": {"cell": {"a": 5.995, "b": 9.722, "c": 11.748, "beta": 110.55}, "sites": [["Sr", "4e", 0.2247, 0.1821, 0.0496], ["Ti", "4e", 0.1368, 0.5361, 0.23], ["O", "4e", 0.2047, 0.5852, 0.5906], ["O", "4e", 0.4411, 0.7003, 0.0127], ["H", "4e", 0.226, 0.6018, 0.6753], ["H", "4e", 0.3115, 0.6493, 0.571], ["H", "4e", 0.3245, 0.6509, 0.9456], ["H", "4e", 0.4737, 0.642, 0.0832], ["F", "4e", 0.002, 0.6555, 0.3137], ["F", "4e", 0.0084, 0.6385, 0.0886], ["F", "4e", 0.1443, 0.5673, 0.8131], ["F", "4e", 0.2741, 0.0585, 0.8776], ["F", "4e", 0.2767, 0.0898, 0.6565], ["F", "4e", 0.4128, 0.6474, 0.2689]], "relaxed_in": "r²SCAN", "starting_structure": "a calculated one from the Materials Project"}, "values": {"conductivity_W_per_m_K": null}, "ground_state": {"method": "r²SCAN", "program": "dft", "energy_above_hull_meV_per_atom": 0, "magnetic_order": "none"}, "notes_on_the_results": {"notes": ["The conductivity isn't settled, since at 600 K the calculated widths of its phonons are on average 87.8% of their frequencies, counting none as over 100%, and we trust this perturbation theory only up to 8%. Without four-phonon scattering, whose calculated rates are unsure once they are so high, the mean width would be 12.1%. The fitted force constants give no imaginary phonon.", "The solution itself came to 1.84 W/(m K), as a mean over directions. That and the figures below may be far off, and count as no values. In our tests, crystals that were too anharmonic mostly came out at 0.4 to 0.9 times their measured conductivities, but CuI at 4 times. The force constants were fitted to the forces in 70 randomly displaced supercells, with Born charges found by perturbation theory with r²SCAN.", "By direction, the solution came to 1.16 W/(m K) along a, 1.49 along b and 2.75 along c, and its principal values are 1.15, 1.49 and 2.88. The lowest lies 5° from a.", "The heat capacity is 2.97 MJ/(m³ K). In displacements as large as classical thermal motion's, the cubic forces are 30% of the harmonic ones. The strongest bonds set that figure, which says little of a loosely held atom. Over all the modes, most of which carry little heat, the phonons' widths are on average 87.8% of their frequencies, and would be 12.1% without four-phonon scattering. Four-phonon collisions make 83% of the scattering of those that carry the heat.", "Half of the heat is carried by phonons below 48 cm⁻¹, and nine tenths below 183, in a spectrum that reaches 3778 and whose widest gap runs from 1649 to 3495. Half is carried by free paths of over 0.11 nm, in modes that hold 1.1% of the heat capacity. Half is carried by phonons that are faster than 1.4 km/s, and half by those that live longer than 0.10 ps. These medians follow whichever modes still carry the heat, so more scattering can raise them. Those figures are of the mean over directions. In the worst one, half of the heat is carried by modes that hold 0.09% of the heat capacity, and the carriers' velocities have a median component that way of 1.7 km/s, and their lifetimes a median of 0.30 ps. In the best, those are 1.7%, 0.83 km/s and 0.08 ps.", "By frequency, in steps of 50 cm⁻¹ from zero, the shares of the heat are 52, 20, 13, 6, 2, 2 and 1%, with 4% above 350. By branch, counted from the lowest at each wavevector, the first 6 carry 10, 26, 13, 3, 1 and 2%, and the other 162 together 45%.", "These are the 8 modes with the largest shares of the heat on this mesh of 63 wavevectors, each with its number of equivalent wavevectors, its frequency, speed and lifetime, and their joint share: branch 2 at q = (1/7, 0, 0), ×2, 21 cm⁻¹, 2.4 km/s, 1.3 ps, 13.3%; branch 3 at q = (1/7, 0, 0), ×2, 30 cm⁻¹, 3.2 km/s, 0.42 ps, 7.8%; branch 2 at q = (0, 1/3, 0), ×2, 30 cm⁻¹, 2.3 km/s, 0.22 ps, 3.5%; branch 1 at q = (1/7, 0, 0), ×2, 17 cm⁻¹, 1.9 km/s, 0.50 ps, 3.4%; branch 2 at q = (1/7, 0, −1/3), ×2, 24 cm⁻¹, 2.4 km/s, 0.14 ps, 1.7%; branch 3 at q = (0, 0, 1/3), ×2, 32 cm⁻¹, 2.7 km/s, 0.10 ps, 1.7%; branch 2 at q = (2/7, 0, −1/3), ×2, 32 cm⁻¹, 1.8 km/s, 0.31 ps, 1.6%; branch 2 at q = (1/7, 1/3, −1/3), ×4, 34 cm⁻¹, 1.6 km/s, 0.12 ps, 1.4%. The modes nearest Γ also stand for the longer waves that the mesh misses, so their shares, and those of the lowest frequencies, depend on the mesh. The four-phonon rates are sampled at random, so the lifetime and share of a mode that is scattered mostly that way can be far off.", "It would be 9% higher without four-phonon scattering, the same with one isotope of each element, and the same by relaxation times, which treat every collision as resisting the flow. Tunnelling between modes gives 99% of it, or 1.8 W/(m K), which is left out of the shares of the heat above. In grains of 100 nm, whose walls scatter every phonon, it is 1.84 W/(m K), or 100% as much. That includes 1.8 W/(m K) of tunnelling, which was calculated again with the walls' scattering added to the modes' widths. Of the heat in those grains, tunnelling aside, half is carried below 48 cm⁻¹ and nine tenths below 183, and the lowest three branches carry 48%. With tunnelling, the conductivity within such a grain is 1.16 W/(m K) along a, 1.49 along b and 2.75 along c. Tunnelling isn't calculated again for the mean values without four-phonon scattering and with one isotope of each element, but is held at 1.8 W/(m K).", "By the fitted force constants, the lowest optical mode at Γ is 42 cm⁻¹, with 91% of its kinetic energy on F (23% on F4 and 21% on F2); and the lowest mode of the waves that double the cell, at q = (0, 1/2, 1/2), is 25 cm⁻¹, with 47% of its kinetic energy on F (10% on F2 and 10% on F1), 26% on Sr and 16% on Ti. Under 40 cm⁻¹ the fit can be off by tens of cm⁻¹, and can hide a weak instability. A mode can be low because its atoms are heavy, so these shares needn't show which atom is held most loosely.", "At 600 K its phonons are strongly damped. Heat then also shifts their frequencies, which is left out, and can change the value by a third or more. The widths and the four-phonon share may be too high, and the conductivity too low, since the crystal has stiff bonds, with phonons up to 3778 cm⁻¹, and where such bonds swing, as in a molecular ion, this method can overstate four-phonon scattering. Hydrogen's zero-point motion is large, and its effect on the force constants is left out. In our test, r²SCAN gave LiH 1.5 times its measured conductivity, and NaH 3 times a pressed pellet's.", "A separate calculation of its harmonic spectrum, by frozen waves, found no imaginary mode at its own wavevectors."]}, "run_times": {"this_property": ["Drawing of randomly displaced supercells: 9 s on 4 vCPUs (Intel Xeon).", "r²SCAN single point, 74 runs: from 8 s (168 atoms, 2 k-points) to 1.9 min (168 atoms, 2×2×2 k-mesh) on 16 vCPUs, summing to 46 min.", "r²SCAN DFPT permittivity and Born charges with their ground state (56 atoms, 16 k-points, further k-points of its own for the field's response): 64 s on 16 vCPUs (Intel Xeon).", "phono3py and FourPhonon, phonon Boltzmann transport with three-phonon scattering and randomly sampled four-phonon processes, after a fit of force constants to given forces (56 atoms, 63 three-phonon q-points): 20 min on 32 vCPUs (AMD EPYC).", "Together these used 23 vCPU-hours."]}}